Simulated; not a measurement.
{"formula": "TiPtAl", "space_group": "P6_3/mmc", "property": "magnetic ordering temperature, exchange couplings and magnons", "method": {"name": "r²SCAN linear response, with a classical Monte Carlo", "program": "The DFT code and UppASD 6.0.2"}, "notes": ["The spins are turned slightly, with all the electrons free to relax, and the energy is mapped on E = −Σ J e·e over pairs of unit vectors, so a positive J favours parallel spins.", "The model leaves out anisotropy, which can hold a collinear order against a small gain.", "The Curie–Weiss temperature is much rougher than an ordering temperature, and can have the wrong sign where couplings compete.", "A coupling's neighbours are the number of such pairs that an atom of its first site has, on average.", "The values leave out spin–orbit coupling.", "The remaining notes are on the crystal's structure and ground state.", "A real form can lie above another if it is made at high pressure or temperature. DFT can also misrank two forms, as r²SCAN puts rutile above anatase, and hcp Co above bcc.", "r²SCAN can give a metal moments that are too large, or that the real one lacks, and can choose the wrong order."], "caution": "Some of these results are doubtful; see the notes after them.", "structure": {"cell": {"a": 4.395, "c": 5.496}, "sites": [["Ti", "2a", 0, 0, 0], ["Pt", "2c", "1/3", "2/3", 0.25], ["Al", "2d", "1/3", "2/3", 0.75]], "relaxed_in": "r²SCAN", "starting_structure": "a calculated one from the Materials Project"}, "values": {"neel_temperature_K": null, "mean_field_temperature_K": null, "curie_weiss_temperature_K": 2.9, "model_keeps_the_order": false, "magnon_bandwidth_meV": null, "mean_spins_with_what_they_induce_μB": {"Ti": 0.53}, "chief_couplings": [{"pair": "Ti–Ti", "distance_Å": 2.75, "neighbours": 2, "spins": "half opposed", "J_meV": 9.8}, {"pair": "Ti–Ti", "distance_Å": 4.39, "neighbours": 6, "spins": "parallel", "J_meV": -0.12}, {"pair": "Ti–Ti", "distance_Å": 5.5, "neighbours": 2, "spins": "opposed", "J_meV": -11.4}, {"pair": "Ti–Ti", "distance_Å": 7.04, "neighbours": 12, "spins": "opposed", "J_meV": 0.26}, {"pair": "Ti–Ti", "distance_Å": 8.24, "neighbours": 1, "spins": "parallel", "J_meV": -2.6}, {"pair": "Ti–Ti", "distance_Å": 8.24, "neighbours": 1, "spins": "opposed", "J_meV": 2.0}, {"pair": "Ti–Ti", "distance_Å": 9.39, "neighbours": 6, "spins": "opposed", "J_meV": -0.19}, {"pair": "Ti–Ti", "distance_Å": 9.39, "neighbours": 6, "spins": "opposed", "J_meV": 0.17}, {"pair": "Ti–Ti", "distance_Å": 13.74, "neighbours": 1, "spins": "parallel", "J_meV": 2.6}, {"pair": "Ti–Ti", "distance_Å": 13.74, "neighbours": 1, "spins": "opposed", "J_meV": -0.4}]}, "ground_state": {"method": "r²SCAN", "program": "dft", "energy_above_hull_meV_per_atom": 9, "magnetic_order": "antiferromagnetic"}, "notes_on_the_results": {"notes": ["In this calculation it is a metal.", "All of one atom's couplings add up to: Ti +19.0 meV. In such a sum each counts as positive where it favours this order. The model fades them out between 12 and 24 Å, and each sum is of the faded ones, though the chief couplings are given whole. Couplings that aren't listed change these sums markedly. Pairs that the crystal's symmetry relates have different couplings in this order, which no Heisenberg model on a rigid lattice would give. One cause may be that the order strains the cell, so that the pairs' lengths differ from those listed by up to 0.05 Å. The couplings are therefore averaged, and then add up to: Ti +15.8 meV. In the model, parallel spins lie 7.5 meV per spin above this order, with the structure held.", "Cooled in UppASD, the model ends in a spiral or canted state, 7.6 meV per spin below this order. That gain is 49.1% of the cooled state's energy. In that state the Ti–Ti pairs at 2.75 Å that are opposed in this order have a mean cosine of +0.31, and the Ti–Ti pairs at 2.75 Å that are parallel in this order have a mean cosine of +0.31. That is for the averaged couplings. With those that were calculated, a small turn lowers this order's energy markedly, so a canted state or another order may lie lower.", "In a classical Monte Carlo (UppASD) the cooled state orders at 52 K, against 118 K in mean field. Since that state isn't the collinear order that was calculated, neither of its temperatures is given as a value. Couplings from small turns may not hold so far from the calculated order, so they suggest only that turning some spins would lower it. Moments this small change their size as they turn, which the model leaves out, so the temperatures may be wrong by a factor of two or more.", "The response is on a k-mesh of 605 points, with a smearing of 0.1 eV.", "A metal's distant couplings converge slowly. In our test on 142 metals of up to 16 atoms, by the force theorem, a k-mesh 1.5 times as fine, with the couplings faded out by 36 Å, changed the mean-field temperature by a median 1%. It changed those stiffnesses and magnon speeds that we would give as values by a median 3%, and one in ten by over 14%, and it reversed the order's stability against small turns in 9 of the metals.", "The remaining notes are on the crystal's structure and ground state.", "The crystal lies 9 meV per atom above another structure of this formula, one built by analogy with a form of HfPtAl, in space group P-62c.", "In its magnetic order, a distortion shifts atoms by up to 0.02 Å, which is averaged out in the structure that is given."]}, "run_times": {"this_property": ["r²SCAN single point (12 atoms, 108 k-points, spin-polarised, light settings): 18 s on 4 vCPUs (AMD EPYC).", "r²SCAN single point with exchange couplings (12 atoms, 605 k-points, spin-polarised): 21 min on 16 vCPUs (Intel Xeon).", "UppASD, classical Heisenberg Monte Carlo temperature scan with the model's ground state (4 spins and 2,528 couplings per cell, supercells of some thousands of spins): 7.1 min on 4 vCPUs (Intel Xeon).", "Together these used 6.2 vCPU-hours."]}}